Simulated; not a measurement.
{"formula": "FePd6", "space_group": "C2/m", "property": "magnetic moments under pressure", "method": {"name": "r²SCAN, from cells of slightly less and more volume with the shape and atoms relaxed, at 0 K", "program": "dft", "known_error": "In our tests of r²SCAN on three strongly magnetic metals, the net moment's fall with pressure was within 12% of the measured one in two of them, but three times too small in YFe₂, and in 29 crystals whose d ln m/d ln V was 1 or more, another meta-GGA found no magnetic order in half, and typically differed by a factor of two in the rest."}, "notes": ["The remaining notes are on the crystal's structure and ground state.", "r²SCAN puts the magnetic metals Cr, Fe and Co too low in energy beside many of their compounds, so one that has been made can seem unstable, most of all where that element is among its competing phases.", "r²SCAN can give a metal moments that are too large, or that the real one lacks, and can choose the wrong order."], "values": {"log_moment_slope_with_log_volume": 0.12, "hydrostatic_bulk_modulus_GPa": 184}, "structure": {"cell": {"a": 8.673, "b": 3.897, "c": 6.121, "beta": 98.06}, "sites": [["Fe", "2a", 0, 0, 0], ["Pd", "4i", 0.1425, 0, 0.4214], ["Pd", "4i", 0.2847, 0, 0.8615], ["Pd", "4i", 0.4322, 0, 0.2803]], "relaxed_in": "r²SCAN", "starting_structure": "a calculated one from the Alexandria database"}, "ground_state": {"method": "r²SCAN", "program": "dft", "energy_above_hull_meV_per_atom": 10, "magnetic_order": "ferromagnetic"}, "notes_on_the_results": {"notes": ["With 2% less and more volume (steps of 0.02 in ln V), and the shape and atoms relaxed, in the same magnetic order, the pressure changes by +3.89 and −3.49 GPa, which is a bulk modulus of 184 GPa. Each 1% of volume changes a by 0.33%, b by 0.35% and c by 0.32%, and the angles too.", "The integral of the spin density's size, which is 0.85 μB per atom, changes by −0.25% when squeezed and by +0.24% when stretched, so d ln m/d ln V is 0.12. The net moment changes by −0.009 and +0.008 μB per formula unit.", "The remaining notes are on the crystal's structure and ground state.", "The crystal's relaxation began in space group R-3m with 7 atoms in the primitive cell, and didn't keep that symmetry."]}, "run_times": {"this_property": ["r²SCAN relaxation in a fixed cell, 9 runs (28 atoms, 300 k-points, spin-polarised): from 1.9 min (1 step) to 4.7 min (3 steps) on 16 vCPUs (AMD EPYC), summing to 32 min."]}}